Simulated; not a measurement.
{"formula": "CaMg6Zn2", "space_group": "P4/mmm", "property": "orbital make-up of the electronic states", "method": {"name": "r²SCAN, with Löwdin's projections of the states", "program": "our DFT code", "known_error": "In our tests on 61 crystals, our DFT code and VASP agreed within 0.05 eV on a centre and 1 point on a share nine times in ten, but another choice of orbitals often changes a share by 10 to 60% of itself, and typically moves a centre by 0.1 eV, or by 0.3 for an early metal's d and 0.7 for a metal's p."}, "notes": ["Our DFT code projects the states on free atoms' orbitals, made orthogonal by Löwdin's method, and our own script averages over energy, so counts and shares are approximate.", "A shell's centre is the mean energy of the middle 80% of its filled states, over all its element's atoms, and its marks are the means around their 10% and 90% points. Its count includes its share of the bonds, so a formally empty shell has one too.", "In our tests against measurement (in arXiv:1505.05245 and arXiv:2007.11150), r²SCAN put the d states of Zn and Cd 1.6 to 3.2 eV too high.", "Energies are from the Fermi level, and states are counted down to −17 eV. A shell may have gaps between its marks, so its centre is a mean and needn't be a level. Weight in a distant band can pull a mark far out, and the centre too.", "Densities of states are of both spins, and are converged to about 5%, except beside narrow peaks and in dips. Those at the Fermi level are averaged over about 0.1 eV, so beside a steep edge they take in its tail.", "The empty d shell of Ca is projected on for the shares, and not for the counts.", "The d shell of Ca is wide enough to take in part of the neighbours' states, so its weight at the Fermi level can be too high."], "caution": "Some of these results are doubtful; see the notes after them.", "values": {"filled_shells": {"Zn 3d": {"electrons_per_atom": 10.0, "centre_eV": -7.4, "lower_mark_eV": -7.7, "upper_mark_eV": -7.2}}, "states_at_the_fermi_level_per_eV_per_atom": 0.44, "mean_states_per_eV_per_atom_in_ranges_from_the_fermi_level": {"−1.5 to 0 eV": 0.42, "−0.3 to 0 eV": 0.46, "0 to 0.3 eV": 0.42, "0 to 1.5 eV": 0.43}, "shares_at_the_fermi_level_percent": {"Ca 3d": 15, "the rest": 85}, "states_at_the_fermi_level_per_eV_per_atom_of_its_element": {"Ca 3d": 0.6, "Zn 3d": 0.005}}, "structure": {"cell": {"a": 4.404, "c": 10.43}, "sites": [["Ca", "1a", 0, 0, 0], ["Mg", "1b", 0, 0, 0.5], ["Mg", "1d", 0.5, 0.5, 0.5], ["Mg", "4i", 0, 0.5, 0.2794], ["Zn", "2h", 0.5, 0.5, 0.1173]], "relaxed_in": "r²SCAN", "starting_structure": "a calculated one from the Alexandria database"}, "ground_state": {"method": "r²SCAN", "program": "our DFT code", "energy_above_hull_meV_per_atom": 14, "magnetic_order": "none"}, "notes_on_the_results": {"notes": ["Within 1.5 eV of the Fermi level the density of states, per eV and atom and averaged over about 0.1 eV, is highest (0.53) at +1.35 eV. Within 1.5 eV of the Fermi level it is lowest (0.37) at +0.75 eV.", "The rest of the states lies in shells that aren't named, such as most elements' outer s, or in no orbital, as between the atoms. At the Fermi level it is so large that the named shells are a poor description. Most metals' empty p shells aren't projected on, so their neighbours' counts and shares take in part of that weight."]}, "run_times": {"this_property": ["Our DFT code, r²SCAN single point with density of states, 2 runs (9 atoms, 256 k-points, 1,575-point k-mesh for the density of states): 13 to 14 s each on 16 vCPUs (AMD EPYC).", "Of these, the runs added for the analysis of the shells (methods run: r²SCAN) used 3.7 vCPU-minutes.", "Of these, the runs added for the analysis of the Fermi level (methods run: r²SCAN) used 3.5 vCPU-minutes.", "A calculation may also rest on runs that weren't added for it."]}}